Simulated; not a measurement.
{"formula": "Sn", "space_group": "Fd-3m", "property": "relaxed structure and ground state", "method": {"name": "vdW-DF-cx", "program": "VASP 6.6.1", "in_general": "The crystal is relaxed with density functional theory in VASP, a plane-wave PAW code, using vdW-DF-cx, a nonlocal van der Waals functional, with spin. DFT starts from a learned potential's guess (PET-MAD or PET-OMat) where that lies near the starting structure, and from the starting structure too where the guess goes far. A few collinear magnetic orders are tried wherever a moment survives, and the relaxation keeps the starting symmetry unless such an order lowers it. All this is at 0 K, for perfectly ordered crystals, without zero-point energy, spin–orbit coupling or a Hubbard U. VASP gives the energies, forces and stresses, and our own optimiser moves the atoms and the cell, with the stress corrected for the finite cutoff."}, "values": {"volume_Å3_per_atom": 35.14, "density_g_per_cm3": 5.61, "formation_energy_eV_per_atom": 0.056, "band_gap_eV": 0.0, "magnetic_order": "none"}, "structure": {"origin_choice": 2, "cell": {"a": 6.551}, "sites": [["Sn", "8a", 0.125, 0.125, 0.125]], "relaxed_in": "vdW-DF-cx", "starting_structure": "a measured one from the Crystallography Open Database", "before_relaxation": {"space_group": "Fd-3m", "origin_choice": 2, "cell": {"a": 6.491}, "sites": [["Sn", "8a", 0.125, 0.125, 0.125]]}}, "measured": ["Measured at an unlisted temperature: a = 6.491 Å (Wyckoff, Crystal Structures, volume 1, 1963; COD 9008568). The relaxed volume is 2.8% larger."], "notes_on_the_results": {"notes": ["Relaxed Sn: space group Fd-3m, 2 atoms in the primitive cell, 35.14 Å³ per atom, 5.61 g/cm³", "Neighbours: Sn has 4 Sn at 2.84 Å [tetrahedron].", "Formation energy: 0.056 eV per atom, from white Sn (space group I4_1/amd; vdW-DF-cx puts this form 56 meV per atom lower than grey Sn).", "Magnetism: no moments survive from a start with parallel spins.", "Band gap (vdW-DF-cx): none, as the valence and conduction bands overlap, by at least 0.20 eV. The density of states at the Fermi level, averaged over about 0.1 eV, is 0.06 per eV per atom."]}, "run_times": {"this_calculation": ["VASP, vdW-DF-cx single point (2 atoms, 4×4×4 k-mesh, spin-polarised, light settings): 13 s on 16 vCPUs (AMD EPYC).", "The learned potential PET-OMat, finite-difference Hessian to precondition DFT's relaxation, 2 runs (2 atoms): 9 to 11 s each on 4 vCPUs (AMD EPYC).", "VASP, vdW-DF-cx relaxation, 2 runs (2 atoms, 3 steps): 49 s (9×9×9 k-mesh) and 1.9 min (12×12×12 k-mesh) on 16 vCPUs (AMD EPYC).", "VASP, vdW-DF-cx single point with band energies (2 atoms, 9×9×9 k-mesh, bands at 277 k-points): 48 s on 16 vCPUs (AMD EPYC).", "Together these used 62 vCPU-minutes."]}}